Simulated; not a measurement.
{"formula": "Pd4Au3Sn", "space_group": "I4/mmm", "property": "electric field gradients and quadrupole couplings", "method": {"name": "r²SCAN", "program": "our DFT code", "known_error": "These runs use's own PAW data, which differ from the ground state's."}, "notes": ["The gradients are for atoms at rest. Vzz is the tensor's principal value of largest size. A coupling is the size of eQVzz/h, for the isotope's tabulated quadrupole moment Q (Stone, IAEA, INDC(NDS)-0833, 2021). A site's number counts its element's sites in the structure's order.", "Spin–orbit coupling is left out, which can move the gradients at and beside Au and Sn. In our tests it moved some heavy elements' by next to nothing, and Bi's in Bi₂Se₃ by over half."], "caution": "Some of these results are doubtful; see the notes after them.", "values": {"sites": {"Pd": {"Vzz_1e21_V_per_m2": -4.62, "asymmetry": 0.1, "isotope": "105Pd", "quadrupole_coupling_size_MHz": 73.8, "highest_NQR_line_MHz": 22.1}, "Au1": {"Vzz_1e21_V_per_m2": -12.0, "asymmetry": 0.0, "Vzz_axis": "along c", "isotope": "197Au", "quadrupole_coupling_size_MHz": 159, "highest_NQR_line_MHz": 79.4}, "Au2": {"Vzz_1e21_V_per_m2": 1.8, "asymmetry": 0.0, "Vzz_axis": "along c", "isotope": "197Au", "quadrupole_coupling_size_MHz": 23.8, "highest_NQR_line_MHz": 11.9}, "Sn": {"Vzz_1e21_V_per_m2": -7.22, "asymmetry": 0.0}}}, "structure": {"cell": {"a": 4.221, "c": 14.779}, "sites": [["Pd", "8g", 0, 0.5, 0.123], ["Au", "2a", 0, 0, 0], ["Au", "4e", 0, 0, 0.2486], ["Sn", "2b", 0, 0, 0.5]], "relaxed_in": "r²SCAN", "starting_structure": "a calculated one from the Alexandria database"}, "ground_state": {"method": "r²SCAN", "program": "our DFT code", "energy_above_hull_meV_per_atom": 14, "magnetic_order": "none"}, "notes_on_the_results": {"notes": ["At Au2, a coarser mesh of k-points changes the gradient by 5%.", "By Löwdin's projections in our DFT code, Au1's d orbitals hold 9.70 electrons, and dxy + dx²−y² − (dxz + dyz)/2 − dz² is −0.04, with z along the axis of Vzz; Au2's d orbitals hold 9.75 electrons, and dxy + dx²−y² − (dxz + dyz)/2 − dz² is +0.01, with z along the axis of Vzz. These counts move charge from anions to cations, so they compare only between sites with like neighbours, and to about 0.03 electron. A positive imbalance makes Vzz more positive, but uneven p orbitals, which aren't counted, often outweigh it.", "The gradient at Pd is what is left of large parts that cancel. In our repeats of gradients over 0.3 × 10²¹ V/m² that passed our other checks, our DFT code's and VASP's sizes differed by over a quarter at 3 of 36 sites of Pd.", "The gradient at Au1 and Au2 is less sure than the known error says. Those of linear gold(I) were 11 to 38% too small, and those of square-planar gold(III) up to 1.9 mm/s off, most of all where the measured one is near zero.", "At Pd and Sn, a coarser mesh of k-points may change the gradient by up to a quarter, or by 0.04 × 10²¹ V/m² where it is small."]}, "run_times": {"this_property": ["Our DFT code, r²SCAN single point with electric field gradients (8 atoms, 3,087 k-points): 45 s on 4 vCPUs (Intel Xeon).", "Our DFT code, r²SCAN single point with electric field gradients on a coarser k-mesh as a check (8 atoms, 1,728 k-points): 2.0 min on 4 vCPUs (Intel Xeon).", "Our DFT code, r²SCAN single point (8 atoms, 800 k-points): 25 s on 4 vCPUs (AMD EPYC).", "Together these used 13 vCPU-minutes."]}}